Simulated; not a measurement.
{"capacitor": "A film of polar (Pca2₁) HfO₂ (001), 8 cation planes thick, at the polar bulk's lattice, between Ti-ended TiN(111) electrodes", "model": "It's a periodic stack at 0 K, which starts as one domain with abrupt, coherent interfaces, though the search may move their outermost anions. One slab of the electrode joins the film's top to the next image's bottom, which shorts the capacitor. The cell's area is 78.5 Å², each plane has 6 of the film's cations, and the electrodes are strained onto it. Unless a change is named, the film starts stoichiometric, with each face ending in half of a plane of O, one for each outermost cation. Polarisation is counted from the cubic fluorite's, with every O kept between its two planes of cations.", "method": "Plane-wave PAW DFT in VASP 6.6.1 at 520 eV, with 2 irreducible k-points, Gaussian smearing of 0.15 eV and no spin. For each face the learned potential PET-MAD proposed structures, from a basin-hopping search of the registry and the outermost atoms' places, at one orientation of the electrode. Where it found several low ones, they were ranked by three DFT steps each, in a film of 6 cation planes whose middle was held as in the bulk. The whole stack's atoms and its third cell vector were then relaxed in r²SCAN+rVV10, with PET-MAD proposing the steps. Every other method is a single point on that structure. A barrier is the distance from the Fermi level to the film's band edge, extrapolated to its outermost cations along the straight line of the electrostatic potential at its middle's atoms, whose slope is the field. In a polar (001) fluorite that line is fitted with a tail from each face, which falls to 31% a plane, so its field is the one that the middle would have without the faces' distortions. r²SCAN+rVV10's edges are those of a crystal that repeats the film's middle, on a Γ-centred mesh and without spin–orbit coupling. Each other method's edges are those, moved by its difference from r²SCAN+rVV10 in the bulk. r²SCAN+rVV10, PBEsol, LDA and RPBE, whose gaps are too small, are each self-consistent in the whole stack, as is TASK, whose gap is wider. The values with HSE06's edges keep r²SCAN+rVV10's potential and Fermi level in the stack. The polarisation is the Berry phase of the crystal that repeats the middle, and the displacement field adds the electrons' response to the film's field, by PBEsol's optical permittivity. A layer's offset is null where it lacks a fifth or more of the bulk's anions. A contact is a pair within 1.2 times the sum of its covalent radii, and isn't a bond where anions lie between two metals.", "known_errors": "These ideal interfaces miss our marks against measured ones, which are rough, oxidised and full of defects. Our 52 barriers with HSE06's edges are a mean of 0.6 eV (28%) off, counting three that we couldn't calculate as wholly wrong, and their changes between electrodes 0.47 eV (94%), with 71% of signs right. In GaN the Fermi level always came out too near the valence band, by up to 1.2 eV. In our own tests, HSE06 in the whole stack differed from its edges alone by a mean of 0.15 eV, and by up to 0.7 (25%). An electrode twice as thick moved two stacks' barriers by up to 0.07 eV (3%), and Quantum ESPRESSO matched VASP's PBEsol barriers to a mean of 0.01 eV (under 1%). The barriers' changes on switching also miss our mark. Eight are a mean of 0.7 eV (130%) from measured ones, which is worse than guessing no change. SrRuO₃'s screening length on BaTiO₃ is 2.1 and 3.4 times two measured ones. An electrode twice as thick moved two stacks' changes by 0.05 eV (14 and 10%). Faces of nearly the same energy can have very different barriers, and the search can miss a lower one. Between HfO₂, Hf₀.₅Zr₀.₅O₂ and ZrO₂ on one electrode, beyond the usual shift between those films, 30% of the barriers differed by over 0.25 eV (14% of their mean), and the worst by 2.5 eV, which can reverse the change on switching. So such a difference may come from the face that was found, and not from the film or electrode.", "numerical_checks": "The relaxation took 10 DFT points, and left a largest force of 0.017 eV/Å. With the faces' tails fitted, r²SCAN+rVV10's voltage across the film, as the top's barrier less the bottom's, is 0.12 V, where a plain line gives -0.01. A single point with spin ended with moments of up to 0.29 µB, on Ti, and an energy 0.063 eV a cell lower. A finer k-mesh moves PBEsol's barriers by up to 0.003 eV (0.1% of its gap), and the voltage across the film from 0.135 to 0.138 V (by 2%). Spin moves r²SCAN+rVV10's barriers by up to 0.041 eV (0.8% of its gap), and the voltage across the film from 0.121 to 0.150 V (by 23%).", "the_film's_bulk": {"lattice": "stress-free", "atoms_in_its_cell": 12, "that_cell's_r²SCAN+rVV10_edges_A": [5.221, 5.012, 5.035], "angles_deg": [90.0, 90.0, 90.0], "gaps_eV": {"r²SCAN+rVV10": 4.95, "PBEsol": 4.36, "LDA": 4.28, "RPBE": 4.54, "TASK": 5.82, "HSE06": 6.12}, "the_polar_phase's_r²SCAN+rVV10_polarisation_across_the_film_uC_per_cm2": 54.8, "its_PBEsol_optical_permittivity": 5.0}, "the_electrodes": {"crystal": "rock-salt TiN", "face": "Ti-ended TiN(111)", "r²SCAN+rVV10_bulk_a_b_c_A": [4.222, 4.222, 4.222], "principal_strains_to_fit_the_film_percent": [1.0, 0.7], "atomic_planes": 7, "atoms_in_its_first_plane": {"Ti": 10}}, "on_switching": {"about": "The downward state is the upward one inverted. Each polarity has its own lowest interfaces, so these include any change in their bonding or registry, which a real electrode may not follow. The effective screening length is ε₀ times the barrier's change over the displacement field's, and is negative where that bonding outweighs the imperfect screening.", "either_electrode": {"electron_barrier_with_the_polarisation_pointing_away_less_towards_it_eV": {"r²SCAN+rVV10": -0.12, "PBEsol": -0.14, "LDA": -0.14, "RPBE": -0.13, "TASK": -0.11, "the_methods_agree_in_sign": "yes", "PBEsol_on_a_finer_k-mesh": -0.14, "r²SCAN+rVV10_with_spin": -0.15}, "r²SCAN+rVV10_effective_screening_length_A": -0.01}}, "polarised_upwards": {"outcome": "It stays polar, with 101% of the bulk's polarisation across its middle.", "between_the_outermost_cation_planes_A": 17.52, "barriers_at_the_bottom_and_top_eV": {"HSE06's edges on r²SCAN+rVV10's line-up": {"for_electrons": [1.57, 1.69], "for_holes": [4.58, 4.46]}, "r²SCAN+rVV10": {"for_electrons": [1.14, 1.26], "for_holes": [3.83, 3.71]}, "PBEsol": {"for_electrons": [0.97, 1.1], "for_holes": [3.42, 3.29]}, "LDA": {"for_electrons": [0.9, 1.04], "for_holes": [3.41, 3.27]}, "RPBE": {"for_electrons": [1.06, 1.19], "for_holes": [3.51, 3.38]}, "TASK": {"for_electrons": [1.53, 1.64], "for_holes": [4.32, 4.21]}, "PBEsol_on_a_finer_k-mesh": {"for_electrons": [0.96, 1.1], "for_holes": [3.43, 3.29]}, "r²SCAN+rVV10_with_spin": {"for_electrons": [1.1, 1.25], "for_holes": [3.87, 3.72]}}, "upward_field_in_the_film_MV_per_cm": {"r²SCAN+rVV10": 0.7, "PBEsol": 0.8, "LDA": 0.8, "RPBE": 0.8, "TASK": 0.6}, "r²SCAN+rVV10_in_the_middle": {"upward_polarisation_of_its_structure_at_no_field_uC_per_cm2": 55.3, "upward_displacement_field_uC_per_cm2": 55.6, "strain_across_the_film_percent": -0.1}, "r²SCAN+rVV10_cation_planes_from_the_bottom": {"height_A": [0.0, 2.49, 5.01, 7.52, 10.04, 12.55, 15.07, 17.52], "cations'_offset_above_their_layer's_anions_A": [null, 0.28, 0.29, 0.29, 0.29, 0.29, 0.29, null], "that_offset_in_the_bulk_A": [0.29, 0.29, 0.29, 0.29, 0.29, 0.29, 0.29, 0.29], "states_at_the_Fermi_level_per_eV_and_cation": [0.22, 0.01, 0.0012, 0.00011, 0.00012, 0.0015, 0.019, 0.29], "cations'_mean_Bader_charge_e": [2.18, 2.65, 2.65, 2.66, 2.66, 2.65, 2.64, 1.89]}, "r²SCAN+rVV10_interfaces": {"bottom": {"outermost_cations_to_the_electrode's_first_plane_A": 2.77, "that_plane's_buckling_A": 0.16, "outermost_non-metals'_heights_beyond_those_cations_A": {"O": [1.38, 1.4, 1.48, 1.5, 1.66, 1.67]}, "contacts_from_the_film_to_the_electrode": [{"pair": "O–Ti", "per_nm2": 22.9, "shortest_and_mean_A": [2.07, 2.16]}, {"pair": "Hf–Ti", "per_nm2": 28.0, "shortest_and_mean_A": [2.92, 3.45]}], "Bader_charge_of_the_electrode's_nearer_half_e_per_nm2": 6.33, "outermost_non-metals'_mean_Bader_charges_e": {"O": -1.4}, "search": "PET-MAD relaxed 192 structures, and DFT tried 4. In J/m² over the chosen one they had 0.00, 0.01, 0.04, 0.10 in r²SCAN+rVV10, roughly, and 0.00, 0.03, 0.03, 0.12 on PET-MAD."}, "top": {"outermost_cations_to_the_electrode's_first_plane_A": 2.59, "that_plane's_buckling_A": 0.25, "outermost_non-metals'_heights_beyond_those_cations_A": {"O": [0.43, 0.58, 0.6, 0.94, 1.1, 1.38]}, "contacts_from_the_film_to_the_electrode": [{"pair": "O–Ti", "per_nm2": 12.7, "shortest_and_mean_A": [1.98, 2.12]}, {"pair": "Hf–Ti", "per_nm2": 28.0, "shortest_and_mean_A": [2.84, 3.3]}], "Bader_charge_of_the_electrode's_nearer_half_e_per_nm2": 4.06, "outermost_non-metals'_mean_Bader_charges_e": {"O": -1.34}, "search": "PET-MAD relaxed 192 structures, and DFT tried 4. In J/m² over the chosen one they had 0.10, 0.14, 0.13, 0.00 in r²SCAN+rVV10, roughly, and -0.28, -0.27, -0.26, 0.00 on PET-MAD."}}, "r²SCAN+rVV10_structure": {"formula": "O96Hf48Ti40N30", "cell_A": [[5.221, 0.0, 0.0], [0.0, 15.035, 0.0], [0.637, -1.401, 30.021]], "only_these_atoms_are_printed": "those from 0.7 Å inside the outermost cations' planes to 3.7 Å outside", "atoms_x_y_z_A": "Ti 0.82 5.70 -2.87; Ti 3.46 7.20 -2.85; Ti 3.40 4.18 -2.83; Ti 0.84 14.76 -2.77; Ti 3.44 13.17 -2.77; Ti 0.67 2.67 -2.75; Ti 3.35 1.16 -2.74; Ti 0.75 8.69 -2.73; Ti 3.43 10.21 -2.71; Ti 0.80 11.70 -2.71; O 1.74 7.11 -1.67; O 4.35 5.66 -1.66; O 1.64 1.29 -1.50; O 4.10 2.77 -1.48; O 1.49 4.16 -1.40; O 4.11 8.62 -1.38; Hf 2.50 2.67 -0.06; Hf 5.17 10.10 -0.03; Hf 2.58 12.67 -0.02; Hf 5.19 0.12 -0.01; Hf 2.62 7.75 0.05; Hf 0.01 5.09 0.07; O 0.88 11.72 0.68; O 3.48 1.08 0.70; Hf 5.21 2.40 17.28; Hf 2.54 5.37 17.31; Hf 0.26 12.78 17.56; Hf 2.77 15.00 17.65; Hf 2.86 9.98 17.67; Hf 0.12 7.79 17.69; O 4.28 6.12 17.95; O 1.63 1.54 18.11; O 4.17 11.42 18.13; O 1.58 11.47 18.46; O 4.22 1.23 18.62; O 2.99 4.15 18.90; Ti 4.09 5.85 19.94; Ti 4.01 11.83 20.07; Ti 1.39 1.23 20.08; Ti 4.02 2.80 20.11; Ti 1.47 13.30 20.12; Ti 1.42 10.31 20.15; Ti 1.46 4.28 20.15; Ti 4.07 14.80 20.17; Ti 1.46 7.34 20.19; Ti 4.03 8.81 20.19; N 4.88 4.30 21.20; N 2.28 2.76 21.21"}}, "run_times": ["r²SCAN+rVV10 relaxation of the film's bulk crystal in VASP (12 atoms): 678 s on 32 vCPUs (AMD EPYC).", "r²SCAN+rVV10, PBEsol, LDA, RPBE, TASK band edges of the film's bulk crystal in VASP (12 atoms): 100 s on 32 vCPUs (AMD EPYC).", "HSE06 band edges of the film's bulk crystal in VASP (12 atoms): 1,671 s on 32 vCPUs (AMD EPYC).", "r²SCAN+rVV10 Berry phases and PBEsol optical permittivity of the film's bulk crystal in VASP (12 atoms): 1,045 s on 32 vCPUs (AMD EPYC).", "r²SCAN+rVV10 relaxation of an electrode's bulk crystal in VASP (8 atoms): 752 s on 16 vCPUs (AMD EPYC).", "search for an interface's structure with the learned potential PET-MAD, 2 runs (142 atoms): 451 to 807 s each on 32 vCPUs (AMD EPYC, Intel Xeon).", "first relaxation of a capacitor with the learned potential PET-MAD, 8 runs (178 to 214 atoms): 17 to 28 s each on 8 vCPUs (AMD EPYC).", "r²SCAN+rVV10 relaxation of a capacitor in VASP, with steps from PET-MAD, 9 runs (178 to 214 atoms): 2,510 to 13,438 s each on 32 vCPUs (AMD EPYC, Intel Xeon).", "r²SCAN+rVV10 single point of a capacitor in VASP, with Bader charges by critic2 (214 atoms): 5,623 s on 32 vCPUs (AMD EPYC).", "PBEsol, LDA, RPBE single points of a capacitor in VASP (214 atoms): 8,331 s on 32 vCPUs (AMD EPYC).", "PBEsol single point of a capacitor in VASP (214 atoms): 2,608 s on 32 vCPUs (Intel Xeon).", "r²SCAN+rVV10 single point of a capacitor with spin in VASP (214 atoms): 7,418 s on 32 vCPUs (AMD EPYC).", "TASK single point of a capacitor in VASP (214 atoms): 2,669 s on 32 vCPUs (AMD EPYC).", "r²SCAN+rVV10 band edges and Berry phase of a crystal that repeats the film's middle in VASP (12 atoms): 79 s on 32 vCPUs (AMD EPYC)."]}